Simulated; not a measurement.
{"material": "amorphous Be₀.₈Sr₀.₂O₁ on 4H-SiC", "family": "amorphous insulators on GaN and silicon carbide", "design": {"channel": "4H-SiC", "host": "Be", "guest": "Sr", "share": 0.2, "nitrogen": 0}, "what": "one cell of amorphous Be₀.₈Sr₀.₂O₁", "formula": "Be56Sr14O70", "method": "Quenched from the melt with the learned potential PET-MAD, which also gave the vibrations, and relaxed with its cell in r²SCAN (our DFT code). The gap with vibrations is from one snapshot, so its difference from the gap at rest is noisy. A gap is at Γ. It passes over one filled level for every 20 anions, and up to as many empty ones that are spread over fewer than ten atoms. The optical permittivity is from r²SCAN in VASP.", "check_against_measurements": {"summary": "Barriers for holes were compared with 18 photoemission values from three groups, mostly of simple oxides on GaN. A change of insulator within one group's values was 0.63 eV off, against 1.03 eV for predicting no change, but among the metal oxides alone it was hardly better than predicting no change. Barriers for electrons failed the same check (1.6 eV off, no better than no change), and oxynitrides, the interface's own dipole and the other properties are unchecked.", "properties": {"barrier for holes": {"bar": "missed, with an error in a change of 0.63 eV, where 0.5 was allowed and predicting no change gives 1.03", "least_change_taken_as_resolved": "0.65 eV"}}, "failed": {"barrier for electrons": "an error in a change of 1.63 eV, against a bar of 0.50 and 1.60 for predicting no change"}}, "known_limit": "Against 12 measured cases on GaN and SiC, ten of this method's conduction edges were within about 0.8 eV, as often high as low. MgO's was about 3 eV too low, and that of an oxide of Al and Ti 1.5 eV too high. So a change in the barrier for electrons between insulators was no better than predicting none.", "caveats": ["By our own rule, a cell is partly crystallised if its cations' strongest Bragg peak is over half a perfect crystal's. Glassy ones have 0.15 to 0.4 of it, and some lie between.", "The hybrid's gaps of these glasses can miss those of real films by about 2 eV either way. Silica's is 9.9 eV against a measured 8.9 (Afanas'ev and Stesmans, 2000), and MgO's barriers on GaN are 2.3 eV for holes and 0.1 for electrons, against a measured 1.2 and 2.8 (Supardan and colleagues, 2019)."], "quench_ps": 15.0, "partly_crystallised": false, "density_g_cm3": 3.321, "optical_permittivity_zz": 2.902, "gap_ev": {"r2scan": 4.82, "hse06": 5.902, "dielectric_dependent_pbe0": 7.554, "dielectric_dependent_pbe0_with_vibrations": 7.268}, "cations": {"Be": {"anions_around": 3.571, "median_bond_angstrom": 1.607}, "Sr": {"anions_around": 7.357, "median_bond_angstrom": 2.611}}, "largest_force_left_ev_angstrom": 0.026, "structure_from_learned_potential": {"lattice_angstrom": [[11.283, 0.0, 0.0], [0.0, 11.283, 0.0], [0.0, 0.0, 11.283]], "sites_fractional": [["O", 0.1947, 0.7905, 0.0665], ["Be", 0.441, 0.6299, 0.9166], ["O", 0.4533, 0.939, 0.3049], ["O", 0.5215, 0.7066, 0.8311], ["O", 0.6736, 0.1607, 0.5974], ["Be", 0.6898, 0.5345, 0.1614], ["Be", 0.7427, 0.0633, 0.9026], ["Be", 0.5618, 0.4343, 0.9954], ["Be", 0.1726, 0.5581, 0.4687], ["O", 0.1058, 0.5865, 0.9801], ["Sr", 0.1526, 0.8781, 0.8722], ["Sr", 0.7829, 0.8887, 0.6257], ["O", 0.8856, 0.2463, 0.5216], ["Be", 0.2227, 0.4328, 0.6753], ["Sr", 0.7244, 0.5957, 0.8957], ["O", 0.3949, 0.9125, 0.0759], ["O", 0.2346, 0.0232, 0.3623], ["O", 0.1258, 0.762, 0.5633], ["Be", 0.5047, 0.5972, 0.3267], ["O", 0.8124, 0.5881, 0.1651], ["Be", 0.5112, 0.1377, 0.8713], ["Be", 0.0066, 0.7227, 0.4744], ["Be", 0.9649, 0.832, 0.2524], ["Be", 0.0385, 0.7116, 0.6634], ["O", 0.8331, 0.8293, 0.1839], ["O", 0.4501, 0.6675, 0.6323], ["Be", 0.5259, 0.8302, 0.3475], ["O", 0.9063, 0.2796, 0.2148], ["O", 0.5955, 0.5707, 0.0718], ["Be", 0.6262, 0.4659, 0.5259], ["Be", 0.3206, 0.9111, 0.3577], ["Be", 0.8817, 0.0343, 0.3544], ["O", 0.4562, 0.1135, 0.1213], ["O", 0.5037, 0.2018, 0.7534], ["O", 0.0555, 0.6001, 0.4072], ["Be", 0.4171, 0.1271, 0.6401], ["O", 0.3478, 0.3922, 0.7146], ["O", 0.4942, 0.9991, 0.6386], ["Be", 0.463, 0.32, 0.6719], ["O", 0.7032, 0.6872, 0.6933], ["O", 0.0683, 0.9266, 0.2183], ["Sr", 0.9961, 0.0673, 0.058], ["O", 0.8937, 0.725, 0.9679], ["Be", 0.5683, 0.6815, 0.7036], ["Sr", 0.6039, 0.0852, 0.3779], ["O", 0.9601, 0.2983, 0.7529], ["Be", 0.3622, 0.041, 0.0218], ["Sr", 0.2154, 0.212, 0.8378], ["O", 0.4166, 0.0412, 0.8851], ["Be", 0.8099, 0.1874, 0.1959], ["Be", 0.9476, 0.0228, 0.7704], ["O", 0.6878, 0.22, 0.1422], ["O", 0.0099, 0.7015, 0.1808], ["O", 0.1122, 0.1585, 0.211], ["O", 0.1821, 0.444, 0.5443], ["O", 0.1853, 0.5881, 0.21], ["Be", 0.9681, 0.2144, 0.6416], ["O", 0.6838, 0.0135, 0.7828], ["Be", 0.3328, 0.7946, 0.0696], ["O", 0.4483, 0.2296, 0.5472], ["Be", 0.9882, 0.6342, 0.8946], ["O", 0.8334, 0.0554, 0.2207], ["Be", 0.1741, 0.8451, 0.1939], ["O", 0.0488, 0.2805, 0.9682], ["Be", 0.6058, 0.0781, 0.6894], ["Be", 0.004, 0.2, 0.4596], ["Sr", 0.5633, 0.8875, 0.9354], ["Be", 0.4289, 0.2503, 0.1537], ["O", 0.0067, 0.0814, 0.39], ["O", 0.692, 0.382, 0.9545], ["Be", 0.8686, 0.8538, 0.9183], ["O", 0.2316, 0.0879, 0.0225], ["O", 0.4696, 0.49, 0.9026], ["Sr", 0.3023, 0.2278, 0.3746], ["Be", 0.5706, 0.3778, 0.348], ["Be", 0.1671, 0.5866, 0.8423], ["O", 0.1394, 0.4574, 0.7789], ["O", 0.0643, 0.315, 0.3816], ["Be", 0.0745, 0.6273, 0.2764], ["Be", 0.2558, 0.7573, 0.5084], ["O", 0.5002, 0.2762, 0.2845], ["Be", 0.0285, 0.2471, 0.2671], ["O", 0.6233, 0.9779, 0.1458], ["Be", 0.5969, 0.1092, 0.0942], ["O", 0.0977, 0.2181, 0.5734], ["Be", 0.4777, 0.974, 0.1723], ["Sr", 0.7431, 0.307, 0.7522], ["Be", 0.9674, 0.218, 0.8753], ["Be", 0.8085, 0.1292, 0.5505], ["Be", 0.4195, 0.6013, 0.5181], ["O", 0.7468, 0.5423, 0.5197], ["O", 0.0753, 0.6867, 0.7903], ["O", 0.9193, 0.6918, 0.5943], ["O", 0.4057, 0.5763, 0.2384], ["Be", 0.1106, 0.0397, 0.2968], ["O", 0.3411, 0.8636, 0.4988], ["O", 0.6505, 0.4385, 0.2495], ["O", 0.0389, 0.0872, 0.8434], ["O", 0.294, 0.278, 0.1621], ["O", 0.9266, 0.8921, 0.8011], ["O", 0.9066, 0.082, 0.6556], ["Be", 0.8768, 0.7093, 0.1179], ["Be", 0.7954, 0.6284, 0.6102], ["O", 0.5003, 0.3451, 0.0784], ["Be", 0.0072, 0.4211, 0.7978], ["Be", 0.4713, 0.8942, 0.5446], ["Sr", 0.3056, 0.4687, 0.0771], ["Be", 0.3825, 0.7234, 0.752], ["Sr", 0.8465, 0.4103, 0.3853], ["O", 0.2663, 0.7939, 0.2836], ["O", 0.6202, 0.1367, 0.9565], ["Be", 0.3837, 0.491, 0.8005], ["O", 0.6497, 0.3375, 0.4481], ["Be", 0.4948, 0.6426, 0.1421], ["O", 0.3344, 0.8498, 0.7681], ["O", 0.7921, 0.9496, 0.9862], ["O", 0.7907, 0.029, 0.4528], ["O", 0.9198, 0.5129, 0.8529], ["Sr", 0.7567, 0.7199, 0.3594], ["O", 0.5154, 0.5309, 0.4458], ["O", 0.5793, 0.3939, 0.6416], ["O", 0.3113, 0.6121, 0.8216], ["Be", 0.1112, 0.3369, 0.5076], ["O", 0.4096, 0.6876, 0.039], ["Be", 0.1253, 0.6674, 0.0929], ["Be", 0.5917, 0.2706, 0.5528], ["Be", 0.2136, 0.1783, 0.1223], ["O", 0.8287, 0.1826, 0.9248], ["Be", 0.7651, 0.9451, 0.1384], ["O", 0.5823, 0.8515, 0.4708], ["Sr", 0.9459, 0.4327, 0.0579], ["Sr", 0.1448, 0.9936, 0.555], ["O", 0.293, 0.63, 0.455], ["O", 0.9473, 0.8127, 0.3902], ["O", 0.559, 0.7156, 0.2744], ["O", 0.2949, 0.0783, 0.6865], ["Be", 0.3737, 0.9808, 0.7533], ["Be", 0.2918, 0.6518, 0.2813], ["Be", 0.7124, 0.2477, 0.9926], ["Be", 0.596, 0.3257, 0.1782]]}, "structure_after_r2scan": {"lattice_angstrom": [[11.205, 0.019, -0.099], [0.019, 11.133, -0.158], [-0.099, -0.158, 11.432]], "sites_fractional": [["O", 0.1931, 0.7899, 0.0651], ["Be", 0.4408, 0.6296, 0.9145], ["O", 0.4556, 0.937, 0.3026], ["O", 0.5203, 0.7047, 0.8288], ["O", 0.6775, 0.1564, 0.5985], ["Be", 0.688, 0.5445, 0.1662], ["Be", 0.7437, 0.0654, 0.909], ["Be", 0.5633, 0.4376, 0.9991], ["Be", 0.1722, 0.5581, 0.4673], ["O", 0.1045, 0.585, 0.9766], ["Sr", 0.1547, 0.8813, 0.8738], ["Sr", 0.7704, 0.8933, 0.6299], ["O", 0.8857, 0.2457, 0.5256], ["Be", 0.2244, 0.4303, 0.6765], ["Sr", 0.7212, 0.596, 0.8948], ["O", 0.3952, 0.9141, 0.0719], ["O", 0.2374, 0.0266, 0.3622], ["O", 0.1297, 0.755, 0.5652], ["Be", 0.5219, 0.5739, 0.3117], ["O", 0.8147, 0.5882, 0.1702], ["Be", 0.515, 0.1396, 0.873], ["Be", 0.0103, 0.7214, 0.4724], ["Be", 0.9696, 0.833, 0.2522], ["Be", 0.0371, 0.7107, 0.6626], ["O", 0.8331, 0.832, 0.1868], ["O", 0.4495, 0.6618, 0.6281], ["Be", 0.5265, 0.8242, 0.3445], ["O", 0.9068, 0.2868, 0.2178], ["O", 0.5977, 0.5738, 0.0706], ["Be", 0.6272, 0.4619, 0.5273], ["Be", 0.322, 0.911, 0.3551], ["Be", 0.8815, 0.0359, 0.3525], ["O", 0.4535, 0.1177, 0.1226], ["O", 0.5184, 0.2027, 0.7568], ["O", 0.054, 0.5955, 0.4024], ["Be", 0.4122, 0.1151, 0.6262], ["O", 0.3491, 0.3833, 0.7153], ["O", 0.4954, 0.9947, 0.64], ["Be", 0.4667, 0.3128, 0.673], ["O", 0.7033, 0.6876, 0.696], ["O", 0.0694, 0.929, 0.216], ["Sr", 0.9935, 0.0662, 0.0597], ["O", 0.8914, 0.724, 0.9703], ["Be", 0.5675, 0.679, 0.7022], ["Sr", 0.6044, 0.0912, 0.3732], ["O", 0.9606, 0.2911, 0.7589], ["Be", 0.361, 0.0444, 0.022], ["Sr", 0.2181, 0.2105, 0.838], ["O", 0.4148, 0.047, 0.8846], ["Be", 0.8086, 0.1943, 0.1992], ["Be", 0.9477, 0.018, 0.7691], ["O", 0.6849, 0.2308, 0.1498], ["O", 0.0113, 0.7023, 0.1792], ["O", 0.1138, 0.1624, 0.2126], ["O", 0.1845, 0.4488, 0.5479], ["O", 0.1843, 0.5845, 0.2069], ["Be", 0.9702, 0.2108, 0.6438], ["O", 0.6835, 0.0191, 0.7879], ["Be", 0.3316, 0.7949, 0.0687], ["O", 0.4509, 0.2212, 0.5465], ["Be", 0.986, 0.6328, 0.8936], ["O", 0.8324, 0.0612, 0.2217], ["Be", 0.1749, 0.8448, 0.1921], ["O", 0.0565, 0.2781, 0.9744], ["Be", 0.6038, 0.0861, 0.6949], ["Be", 0.004, 0.2023, 0.4624], ["Sr", 0.5639, 0.8892, 0.9382], ["Be", 0.4237, 0.2567, 0.1525], ["O", 0.0074, 0.0851, 0.3871], ["O", 0.694, 0.3838, 0.9606], ["Be", 0.8656, 0.8525, 0.9194], ["O", 0.228, 0.0859, 0.0213], ["O", 0.4728, 0.488, 0.9007], ["Sr", 0.2994, 0.2368, 0.368], ["Be", 0.5597, 0.3853, 0.3609], ["Be", 0.1655, 0.585, 0.8394], ["O", 0.1394, 0.4517, 0.7783], ["O", 0.0642, 0.3164, 0.3886], ["Be", 0.0741, 0.6248, 0.2735], ["Be", 0.2594, 0.7542, 0.509], ["O", 0.4939, 0.2849, 0.2849], ["Be", 0.0282, 0.2499, 0.2713], ["O", 0.6226, 0.982, 0.1475], ["Be", 0.5948, 0.115, 0.0986], ["O", 0.099, 0.2205, 0.577], ["Be", 0.4768, 0.9744, 0.1723], ["Sr", 0.7428, 0.3062, 0.7604], ["Be", 0.9721, 0.2145, 0.8802], ["Be", 0.8105, 0.1258, 0.5489], ["Be", 0.4199, 0.5956, 0.51], ["O", 0.7417, 0.5442, 0.5192], ["O", 0.072, 0.6845, 0.7892], ["O", 0.9175, 0.6951, 0.5884], ["O", 0.4077, 0.5732, 0.2325], ["Be", 0.1132, 0.0433, 0.295], ["O", 0.3417, 0.863, 0.4946], ["O", 0.6322, 0.4618, 0.2606], ["O", 0.0389, 0.0831, 0.8456], ["O", 0.2889, 0.285, 0.1563], ["O", 0.9198, 0.8893, 0.8034], ["O", 0.9128, 0.0741, 0.6518], ["Be", 0.8763, 0.7098, 0.1204], ["Be", 0.7942, 0.6308, 0.61], ["O", 0.4978, 0.3513, 0.0808], ["Be", 0.0064, 0.4187, 0.7967], ["Be", 0.4729, 0.8907, 0.5418], ["Sr", 0.3009, 0.4712, 0.0681], ["Be", 0.3817, 0.7195, 0.7494], ["Sr", 0.8495, 0.4143, 0.3908], ["O", 0.2683, 0.7933, 0.2792], ["O", 0.6206, 0.1381, 0.9642], ["Be", 0.3855, 0.486, 0.7997], ["O", 0.6512, 0.3303, 0.4457], ["Be", 0.4941, 0.6438, 0.1416], ["O", 0.3335, 0.8482, 0.7657], ["O", 0.7909, 0.9505, 0.9897], ["O", 0.7914, 0.0244, 0.4487], ["O", 0.9161, 0.51, 0.8495], ["Sr", 0.7618, 0.731, 0.3637], ["O", 0.5106, 0.5146, 0.44], ["O", 0.582, 0.3909, 0.6395], ["O", 0.3111, 0.6088, 0.8184], ["Be", 0.1132, 0.3389, 0.513], ["O", 0.4093, 0.687, 0.0366], ["Be", 0.1233, 0.6664, 0.091], ["Be", 0.597, 0.2669, 0.5527], ["Be", 0.2058, 0.1848, 0.1155], ["O", 0.8313, 0.185, 0.934], ["Be", 0.765, 0.9485, 0.1407], ["O", 0.5829, 0.8463, 0.469], ["Sr", 0.9407, 0.431, 0.0559], ["Sr", 0.1418, 0.991, 0.5478], ["O", 0.2936, 0.6273, 0.4476], ["O", 0.9599, 0.8148, 0.3879], ["O", 0.5646, 0.7093, 0.2714], ["O", 0.2945, 0.0762, 0.6826], ["Be", 0.3741, 0.98, 0.7512], ["Be", 0.2947, 0.6486, 0.2786], ["Be", 0.7123, 0.2509, 0.9995], ["Be", 0.5877, 0.3371, 0.1864]]}, "run_times": ["r²SCAN and HSE06 on the channel's crystal in our DFT code (8 atoms): 8 s on 16 vCPUs (Intel Xeon).", "melt, quench and vibrations of the glass with PET-MAD, 6 runs (140 atoms): 1,829 to 1,855 s each on 4 vCPUs (Intel Xeon).", "r²SCAN relaxation of the glass in our DFT code, 6 runs (140 atoms): 88 to 543 s each on 16 vCPUs (AMD EPYC, Intel Xeon).", "levels of the glass in our DFT code, once with HSE06 and twice with dielectric-dependent PBE0, 6 runs (140 atoms): 239 to 446 s each on 16 vCPUs (AMD EPYC, Intel Xeon).", "melt and quench of the insulator on the channel with PET-MAD, 10 runs (310 atoms): 665 to 1,106 s each on 16 vCPUs (AMD EPYC, Intel Xeon).", "r²SCAN relaxation of the stack in our DFT code, 10 runs (406 atoms): 193 to 436 s each on 16 vCPUs (AMD EPYC, Intel Xeon)."]}